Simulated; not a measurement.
{"formula": "GaAl3N4", "space_group": "Pm", "property": "spontaneous polarisation and its reversal", "method": {"name": "r²SCAN, by the Berry phase along a path from a relaxed non-polar structure, at 0 K", "program": "The DFT code, with our own scripts for that structure, the path, the branch and the barrier", "known_error": "No measurement tests this route's polarisation, but those of 22 ferroelectric phases were typically 28% from the measured ones in our tests."}, "notes": ["The polarisation by this route is the change from the reference, a non-polar structure halfway to the reversed crystal, on the one branch that the Berry phase follows over 7 points of a path from there to the crystal, which are interpolated and not relaxed. It is the charge that this route carries, and one that moves other atoms, or turns whole molecules, can give another size or the opposite sign.", "The components add as vectors along the cell's oblique axes, and so aren't projections.", "The reference was relaxed with its symmetry held, and is given with its own axes, origin and order of sites.", "The ideal field comes from the path's steepest slope of the energy against the polarisation, with the whole crystal turning over at once. Real crystals switch at far lower fields, by moving the walls between domains, if they don't break down first.", "The remaining notes are on the crystal's structure and ground state.", "The gap in r²SCAN is typically 20 to 30% too narrow, by our tests."], "caution": "Some of these results are doubtful; see the notes after them.", "structure": {"cell": {"a": 5.038, "b": 3.125, "c": 5.41, "beta": 90.04}, "sites": [["Ga", "1a", 0, 0, 0], ["Al", "1a", 0.4985, 0, 0.3346], ["Al", "1b", 0.4988, 0.5, 0.8313], ["Al", "1b", 0.9993, 0.5, 0.4989], ["N", "1a", 0.3889, 0, 0.9999], ["N", "1a", 0.8762, 0, 0.3403], ["N", "1b", 0.3769, 0.5, 0.4991], ["N", "1b", 0.8742, 0.5, 0.8255]], "relaxed_in": "r²SCAN", "starting_structure": "a calculated one from the Materials Project"}, "values": {"spontaneous_polarisation_μC_per_cm2": null, "switching_barrier_upper_bound_meV_per_atom": 405, "polar_well_depth_upper_bound_meV_per_atom": 264, "ideal_switching_field_upper_bound_MV_per_cm": 163, "polarisation_by_this_route_μC_per_cm2": 135, "its_components_along_the_axes_μC_per_cm2": {"a": 135, "c": -0.1}, "quanta_between_branches_μC_per_cm2": {"a": 94.8, "c": 102}, "shifts_along_the_polarisation_Å": {"Ga": 0.61, "Al1": 0.6, "Al2": 0.6, "Al3": 0.61, "N1": 0.05, "N2": -0.01, "N3": -0.01, "N4": -0.02}, "reference_band_gap_eV": 3.25, "reference_energy_above_the_crystal_meV_per_atom": 264, "reference_structure": {"space_group": "Pmmm", "cell": {"a": 2.889, "b": 4.085, "c": 5.783}, "sites": [["Ga", "1a", 0, 0, 0], ["Al", "1c", 0, 0, 0.5], ["Al", "2t", 0.5, 0.5, 0.2529], ["N", "1e", 0, 0.5, 0], ["N", "1g", 0, 0.5, 0.5], ["N", "2s", 0.5, 0, 0.2584]]}}, "ground_state": {"method": "r²SCAN", "program": "dft", "energy_above_hull_meV_per_atom": 4, "magnetic_order": "none"}, "notes_on_the_results": {"notes": ["The polarisation is given as this route's and not as the crystal's, since a path with a barrier of over 300 meV per atom doesn't show that a field could reverse the crystal.", "The shifts of the crystal's sites run from the reference to the crystal, and are measured from the mean of the N atoms. The largest shift in any direction is 0.76 Å, of Al.", "The path has a hump, 52% of the way from the crystal to the reference. It may be far smaller or absent on a better path, and another route could be easier. Without the hump, the barrier would be the reference's own height.", "The path has a gap at every point that was calculated.", "Another reference, in space group Pm-3m, lies 270 meV per atom above the crystal. Its unrelaxed path's barrier is 408 meV per atom. It gives the same polarisation."]}, "run_times": {"this_property": ["The learned potential PET-OMat, screening of polarisation-switching paths (8 atoms, 2 paths): 12 s on 4 vCPUs (AMD EPYC).", "r²SCAN relaxation, 4 runs (8 atoms): from 8 s (120 k-points, 2 steps) to 48 s (108 k-points, 15 steps) on 4 vCPUs, summing to 97 s.", "r²SCAN single point, 2 runs (8 atoms): 4 s (9×9×9 k-mesh) and 10 s (560 k-points) on 4 vCPUs (Intel Xeon).", "r²SCAN single point with band energies, 4 runs (8 atoms): from 2 s (128 k-points, bands at 4 k-points) to 7 s (120 k-points, bands at 162 k-points) on 4 vCPUs (Intel Xeon), summing to 16 s.", "r²SCAN single point with Berry-phase polarisation, 14 runs (8 atoms): from 9 s to 34 s (both of those: 8×8×8 k-mesh) on 4 vCPUs (Intel Xeon), summing to 5.5 min.", "Together these used 31 vCPU-minutes."]}}